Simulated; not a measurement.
{"series": "H at the O vacancy of β-Ga₂O₃ in a stack of amorphous Al₂O₃ on β-Ga₂O₃(-201), by its depth at interface 1, β-Ga₂O₃(-201) under amorphous Al₂O₃", "what_changes": "its depth, and with it the local bonds and strain, which differ from site to site", "about": "These values are gathered from the members' own records, and the series may have further members that aren't given here. A pair of members is compared in the methods that have both. The methods disagree on it if two put it in opposite orders, each by more than any stated margin, and it's otherwise too close to tell if one is within that margin. Signs are counted likewise. A percentage is null where the mean size is within the margin. Agreement between methods doesn't show that they're right.", "quantities": [{"quantity": "the binding energy against the free atoms or radicals, in eV, with the Fermi level at mid-gap in β-Ga₂O₃", "methods_and_checks": ["Plane-wave PAW DFT, with waves that fade out about a cutoff of 510 eV and end at 561, the one k-point (¼, ¼, ¼) and 0.01 eV of Gaussian smearing. The meta-GGA r²SCAN and the screened hybrid HSE06 each relaxed all the atoms, at a fixed lattice. The learned potential PET-MAD proposed the forms. Each defect is in its lowest held charge, and a group such as OH is whole unless a note says otherwise. A layer's band edges are calculated apart, in the same functional on a k-mesh, and lined up by the potential at its inner atoms. They are the bulk material's, and lack a thin layer's confinement, though a monolayer's are those of the lone sheet. A crystal's have r²SCAN's shift from spin–orbit coupling, which nothing else has, and a glass's lie in the tails of its bands. Against 10 measured activation energies of H₂'s reaction with dangling bonds and of the H's loss, with zero-point terms, HSE06 was 0.35 eV off on average (16% of their size). That missed our marks, but beat predicting no change between like cases. The others' mean misses were: HISS 0.36 eV (17%), r²SCAN 0.39 eV (18%). At the Si and Ge of a channel, its barriers counted from H₂ in the gas were on average 0.33 eV too low (21%), and its energies to free an H atom 0.48 eV too high (18%). Some of the measured barriers count from H₂ dissolved in the oxide, which could move that first error by 0.1 eV (6%) either way. Those are all in Si, SiGe, SiC or SiO₂, and no other material's, passivant's or step's energy was checked. r²SCAN's anharmonic X–H stretches were on average 2.6% from 12 measured ones, some of them on free surfaces. That failed our check, as it did no better between like cases than predicting no change. Against 10 measured levels of dangling bonds at Si and SiC under SiO₂, HSE06 was 0.58 eV off on average (28% of the gap). That failed our check, as it did no better between like cases than predicting no change. On Si its +1/0 levels were on average 0.31 eV too low (28%), and its 0/−1 levels 0.13 eV too high (12%). On SiC those of a C adatom over a second-layer C, which may not be the measured centre, were 2.01 eV too high (62%). Against 46 measured levels of main-group defects in bulk crystals, placed in the middle of such stacks' channels, HSE06 gave a value for 43, and was 0.13 eV off on average (7% of the gap). That missed our marks, but beat predicting no change between like cases. Against 24 measured levels of transition metals placed likewise, HSE06 was 0.18 eV off on average (13% of the gap). That passed our check. Against 9 measured levels in insulators, which are less surely assigned, HSE06 gave a value for 7, and was 0.54 eV off on average (8% of the insulator's calculated gap), mostly too low. That missed our marks, but beat predicting no change between like cases. Against 36 measured valence offsets at insulators, HSE06 was 0.73 eV off on average (36% of their size), mostly too low. That missed our marks, but beat predicting no change between like cases. HSE06's isotropic hyperfine couplings were a median of 22% from 9 measured ones. That missed our marks, but beat predicting no change between like cases. For amorphous Al₂O₃ on β-Ga₂O₃(-201), the HSE06 barrier for holes from β-Ga₂O₃ into amorphous Al₂O₃, as a mean over its interfaces, is 0.77 eV (14% of the latter layer's calculated gap) under the median of 3 laboratories' measurements, which span 0.8 eV. On amorphous Al₂O₃ on β-Ga₂O₃(-201): The Al₂O₃ has partly ordered, following the crystal, with its O in five planes, so it is no true glass, though its band edges are taken as the glass's."], "members": [{"member": "at a depth of 1.1 Å (O145, which was bonded to three Ga)", "note": "At mid-gap HSE06 has the charge +2 when bare, and +3 with the passivant. In HSE06's charge +3 the passivant has left the vacancy's neighbours, and bonds only to O99 and O84. That charge's energies and levels are those of the open vacancy with the passivant beside it.", "HSE06": 2.88, "HISS": 2.91, "r²SCAN": 3.23}, {"member": "at a depth of 3.3 Å (O103, which was bonded to three Ga)", "note": "At mid-gap HSE06 has the charge +2 when bare, and +3 with the passivant. In HSE06's charge +3 the passivant has left the vacancy's neighbours, and bonds only to O99. That charge's energies and levels are those of the open vacancy with the passivant beside it. In HSE06's charge +2 the passivant has left the vacancy's neighbours, and bonds only to O99. That charge's energies and levels are those of the open vacancy with the passivant beside it.", "HSE06": 2.59, "HISS": 2.59, "r²SCAN": 2.85}, {"member": "at a depth of 6.0 Å (O65, which was bonded to four Ga)", "note": "At mid-gap HSE06 has the charge +2 when bare, and +3 with the passivant. In HSE06's charge +3 the passivant has left the vacancy's neighbours, and bonds only to O105. That charge's energies and levels are those of the open vacancy with the passivant beside it. In HSE06's charge +2 the passivant has left the vacancy's neighbours, and bonds only to O76. That charge's energies and levels are those of the open vacancy with the passivant beside it.", "HSE06": 2.82, "HISS": 2.88, "r²SCAN": 2.6}], "agreement": {"margin": 0.05, "all methods": {"on_each_member's_sign": {"agree": 3, "disagree": 0}, "on_each_pair's_order": {"agree": 1, "disagree": 1, "too_close_to_tell": 1}}, "HISS against HSE06": {"on_each_member's_sign": {"agree": 3, "disagree": 0}, "on_each_pair's_order": {"agree": 2, "disagree": 0, "too_close_to_tell": 1}, "mean_difference": 0.03, "mean_absolute_difference_as_percent_of_the_mean_size": 1.1, "mean_absolute_difference_in_changes_between_members_as_percent_of_their_mean_size": 20.7}, "r²SCAN against HSE06": {"on_each_member's_sign": {"agree": 3, "disagree": 0}, "on_each_pair's_order": {"agree": 2, "disagree": 1}, "mean_difference": 0.13, "mean_absolute_difference_as_percent_of_the_mean_size": 10.0, "mean_absolute_difference_in_changes_between_members_as_percent_of_their_mean_size": 196.6}}}, {"quantity": "the energy that passivation takes up, in eV, with atoms exchanged with their elements and the Fermi level at mid-gap in β-Ga₂O₃", "methods_and_checks": ["Plane-wave PAW DFT, with waves that fade out about a cutoff of 510 eV and end at 561, the one k-point (¼, ¼, ¼) and 0.01 eV of Gaussian smearing. The meta-GGA r²SCAN and the screened hybrid HSE06 each relaxed all the atoms, at a fixed lattice. The learned potential PET-MAD proposed the forms. Each defect is in its lowest held charge, and a group such as OH is whole unless a note says otherwise. A layer's band edges are calculated apart, in the same functional on a k-mesh, and lined up by the potential at its inner atoms. They are the bulk material's, and lack a thin layer's confinement, though a monolayer's are those of the lone sheet. A crystal's have r²SCAN's shift from spin–orbit coupling, which nothing else has, and a glass's lie in the tails of its bands. Against 10 measured activation energies of H₂'s reaction with dangling bonds and of the H's loss, with zero-point terms, HSE06 was 0.35 eV off on average (16% of their size). That missed our marks, but beat predicting no change between like cases. The others' mean misses were: HISS 0.36 eV (17%), r²SCAN 0.39 eV (18%). At the Si and Ge of a channel, its barriers counted from H₂ in the gas were on average 0.33 eV too low (21%), and its energies to free an H atom 0.48 eV too high (18%). Some of the measured barriers count from H₂ dissolved in the oxide, which could move that first error by 0.1 eV (6%) either way. Those are all in Si, SiGe, SiC or SiO₂, and no other material's, passivant's or step's energy was checked. r²SCAN's anharmonic X–H stretches were on average 2.6% from 12 measured ones, some of them on free surfaces. That failed our check, as it did no better between like cases than predicting no change. Against 10 measured levels of dangling bonds at Si and SiC under SiO₂, HSE06 was 0.58 eV off on average (28% of the gap). That failed our check, as it did no better between like cases than predicting no change. On Si its +1/0 levels were on average 0.31 eV too low (28%), and its 0/−1 levels 0.13 eV too high (12%). On SiC those of a C adatom over a second-layer C, which may not be the measured centre, were 2.01 eV too high (62%). Against 46 measured levels of main-group defects in bulk crystals, placed in the middle of such stacks' channels, HSE06 gave a value for 43, and was 0.13 eV off on average (7% of the gap). That missed our marks, but beat predicting no change between like cases. Against 24 measured levels of transition metals placed likewise, HSE06 was 0.18 eV off on average (13% of the gap). That passed our check. Against 9 measured levels in insulators, which are less surely assigned, HSE06 gave a value for 7, and was 0.54 eV off on average (8% of the insulator's calculated gap), mostly too low. That missed our marks, but beat predicting no change between like cases. Against 36 measured valence offsets at insulators, HSE06 was 0.73 eV off on average (36% of their size), mostly too low. That missed our marks, but beat predicting no change between like cases. HSE06's isotropic hyperfine couplings were a median of 22% from 9 measured ones. That missed our marks, but beat predicting no change between like cases. For amorphous Al₂O₃ on β-Ga₂O₃(-201), the HSE06 barrier for holes from β-Ga₂O₃ into amorphous Al₂O₃, as a mean over its interfaces, is 0.77 eV (14% of the latter layer's calculated gap) under the median of 3 laboratories' measurements, which span 0.8 eV. On amorphous Al₂O₃ on β-Ga₂O₃(-201): The Al₂O₃ has partly ordered, following the crystal, with its O in five planes, so it is no true glass, though its band edges are taken as the glass's."], "members": [{"member": "at a depth of 1.1 Å (O145, which was bonded to three Ga)", "note": "At mid-gap HSE06 has the charge +2 when bare, and +3 with the passivant. In HSE06's charge +3 the passivant has left the vacancy's neighbours, and bonds only to O99 and O84. That charge's energies and levels are those of the open vacancy with the passivant beside it.", "HSE06": -0.61, "HISS": -0.65, "r²SCAN": -0.89}, {"member": "at a depth of 3.3 Å (O103, which was bonded to three Ga)", "note": "At mid-gap HSE06 has the charge +2 when bare, and +3 with the passivant. In HSE06's charge +3 the passivant has left the vacancy's neighbours, and bonds only to O99. That charge's energies and levels are those of the open vacancy with the passivant beside it. In HSE06's charge +2 the passivant has left the vacancy's neighbours, and bonds only to O99. That charge's energies and levels are those of the open vacancy with the passivant beside it.", "HSE06": -0.32, "HISS": -0.33, "r²SCAN": -0.52}, {"member": "at a depth of 6.0 Å (O65, which was bonded to four Ga)", "note": "At mid-gap HSE06 has the charge +2 when bare, and +3 with the passivant. In HSE06's charge +3 the passivant has left the vacancy's neighbours, and bonds only to O105. That charge's energies and levels are those of the open vacancy with the passivant beside it. In HSE06's charge +2 the passivant has left the vacancy's neighbours, and bonds only to O76. That charge's energies and levels are those of the open vacancy with the passivant beside it.", "r²SCAN": -0.26}]}, {"quantity": "the level +3/+1 with the passivant, in eV over the valence edge of β-Ga₂O₃", "methods_and_checks": ["Plane-wave PAW DFT, with waves that fade out about a cutoff of 510 eV and end at 561, the one k-point (¼, ¼, ¼) and 0.01 eV of Gaussian smearing. The meta-GGA r²SCAN and the screened hybrid HSE06 each relaxed all the atoms, at a fixed lattice. The learned potential PET-MAD proposed the forms. Each defect is in its lowest held charge, and a group such as OH is whole unless a note says otherwise. A layer's band edges are calculated apart, in the same functional on a k-mesh, and lined up by the potential at its inner atoms. They are the bulk material's, and lack a thin layer's confinement, though a monolayer's are those of the lone sheet. A crystal's have r²SCAN's shift from spin–orbit coupling, which nothing else has, and a glass's lie in the tails of its bands. Against 10 measured activation energies of H₂'s reaction with dangling bonds and of the H's loss, with zero-point terms, HSE06 was 0.35 eV off on average (16% of their size). That missed our marks, but beat predicting no change between like cases. The others' mean misses were: HISS 0.36 eV (17%), r²SCAN 0.39 eV (18%). At the Si and Ge of a channel, its barriers counted from H₂ in the gas were on average 0.33 eV too low (21%), and its energies to free an H atom 0.48 eV too high (18%). Some of the measured barriers count from H₂ dissolved in the oxide, which could move that first error by 0.1 eV (6%) either way. Those are all in Si, SiGe, SiC or SiO₂, and no other material's, passivant's or step's energy was checked. r²SCAN's anharmonic X–H stretches were on average 2.6% from 12 measured ones, some of them on free surfaces. That failed our check, as it did no better between like cases than predicting no change. Against 10 measured levels of dangling bonds at Si and SiC under SiO₂, HSE06 was 0.58 eV off on average (28% of the gap). That failed our check, as it did no better between like cases than predicting no change. On Si its +1/0 levels were on average 0.31 eV too low (28%), and its 0/−1 levels 0.13 eV too high (12%). On SiC those of a C adatom over a second-layer C, which may not be the measured centre, were 2.01 eV too high (62%). Against 46 measured levels of main-group defects in bulk crystals, placed in the middle of such stacks' channels, HSE06 gave a value for 43, and was 0.13 eV off on average (7% of the gap). That missed our marks, but beat predicting no change between like cases. Against 24 measured levels of transition metals placed likewise, HSE06 was 0.18 eV off on average (13% of the gap). That passed our check. Against 9 measured levels in insulators, which are less surely assigned, HSE06 gave a value for 7, and was 0.54 eV off on average (8% of the insulator's calculated gap), mostly too low. That missed our marks, but beat predicting no change between like cases. Against 36 measured valence offsets at insulators, HSE06 was 0.73 eV off on average (36% of their size), mostly too low. That missed our marks, but beat predicting no change between like cases. HSE06's isotropic hyperfine couplings were a median of 22% from 9 measured ones. That missed our marks, but beat predicting no change between like cases. For amorphous Al₂O₃ on β-Ga₂O₃(-201), the HSE06 barrier for holes from β-Ga₂O₃ into amorphous Al₂O₃, as a mean over its interfaces, is 0.77 eV (14% of the latter layer's calculated gap) under the median of 3 laboratories' measurements, which span 0.8 eV. On amorphous Al₂O₃ on β-Ga₂O₃(-201): The Al₂O₃ has partly ordered, following the crystal, with its O in five planes, so it is no true glass, though its band edges are taken as the glass's."], "members": [{"member": "at a depth of 1.1 Å (O145, which was bonded to three Ga)", "note": "In HSE06's charge +3 the passivant has left the vacancy's neighbours, and bonds only to O99 and O84. That charge's energies and levels are those of the open vacancy with the passivant beside it.", "HSE06": 2.1, "HISS": 2.72, "TASK": 1.09, "r²SCAN": 1.14}, {"member": "at a depth of 3.3 Å (O103, which was bonded to three Ga)", "note": "In HSE06's charge +3 the passivant has left the vacancy's neighbours, and bonds only to O99. That charge's energies and levels are those of the open vacancy with the passivant beside it. In HSE06's charge +2 the passivant has left the vacancy's neighbours, and bonds only to O99. That charge's energies and levels are those of the open vacancy with the passivant beside it.", "HSE06": 2.2, "HISS": 2.75, "TASK": 1.26, "r²SCAN": 1.25}, {"member": "at a depth of 6.0 Å (O65, which was bonded to four Ga)", "note": "In HSE06's charge +3 the passivant has left the vacancy's neighbours, and bonds only to O105. That charge's energies and levels are those of the open vacancy with the passivant beside it. In HSE06's charge +2 the passivant has left the vacancy's neighbours, and bonds only to O76. That charge's energies and levels are those of the open vacancy with the passivant beside it.", "HSE06": 2.51, "HISS": 3.12, "TASK": 1.58, "r²SCAN": 1.57}], "agreement": {"margin": 0.05, "HISS against HSE06": {"on_each_member's_sign": {"agree": 3, "disagree": 0}, "on_each_pair's_order": {"agree": 2, "disagree": 0, "too_close_to_tell": 1}, "mean_difference": 0.593, "mean_absolute_difference_as_percent_of_the_mean_size": 26.1, "mean_absolute_difference_in_changes_between_members_as_percent_of_their_mean_size": 17.1}, "TASK against HSE06": {"on_each_member's_sign": {"agree": 3, "disagree": 0}, "on_each_pair's_order": {"agree": 3, "disagree": 0}, "mean_difference": -0.96, "mean_absolute_difference_as_percent_of_the_mean_size": 42.3, "mean_absolute_difference_in_changes_between_members_as_percent_of_their_mean_size": 19.5}, "r²SCAN against HSE06": {"on_each_member's_sign": {"agree": 3, "disagree": 0}, "on_each_pair's_order": {"agree": 3, "disagree": 0}, "mean_difference": -0.95, "mean_absolute_difference_as_percent_of_the_mean_size": 41.9, "mean_absolute_difference_in_changes_between_members_as_percent_of_their_mean_size": 4.9}}}, {"quantity": "the level +3/+2 with the passivant, in eV over the valence edge of β-Ga₂O₃", "methods_and_checks": ["Plane-wave PAW DFT, with waves that fade out about a cutoff of 510 eV and end at 561, the one k-point (¼, ¼, ¼) and 0.01 eV of Gaussian smearing. The meta-GGA r²SCAN and the screened hybrid HSE06 each relaxed all the atoms, at a fixed lattice. The learned potential PET-MAD proposed the forms. Each defect is in its lowest held charge, and a group such as OH is whole unless a note says otherwise. A layer's band edges are calculated apart, in the same functional on a k-mesh, and lined up by the potential at its inner atoms. They are the bulk material's, and lack a thin layer's confinement, though a monolayer's are those of the lone sheet. A crystal's have r²SCAN's shift from spin–orbit coupling, which nothing else has, and a glass's lie in the tails of its bands. Against 10 measured activation energies of H₂'s reaction with dangling bonds and of the H's loss, with zero-point terms, HSE06 was 0.35 eV off on average (16% of their size). That missed our marks, but beat predicting no change between like cases. The others' mean misses were: HISS 0.36 eV (17%), r²SCAN 0.39 eV (18%). At the Si and Ge of a channel, its barriers counted from H₂ in the gas were on average 0.33 eV too low (21%), and its energies to free an H atom 0.48 eV too high (18%). Some of the measured barriers count from H₂ dissolved in the oxide, which could move that first error by 0.1 eV (6%) either way. Those are all in Si, SiGe, SiC or SiO₂, and no other material's, passivant's or step's energy was checked. r²SCAN's anharmonic X–H stretches were on average 2.6% from 12 measured ones, some of them on free surfaces. That failed our check, as it did no better between like cases than predicting no change. Against 10 measured levels of dangling bonds at Si and SiC under SiO₂, HSE06 was 0.58 eV off on average (28% of the gap). That failed our check, as it did no better between like cases than predicting no change. On Si its +1/0 levels were on average 0.31 eV too low (28%), and its 0/−1 levels 0.13 eV too high (12%). On SiC those of a C adatom over a second-layer C, which may not be the measured centre, were 2.01 eV too high (62%). Against 46 measured levels of main-group defects in bulk crystals, placed in the middle of such stacks' channels, HSE06 gave a value for 43, and was 0.13 eV off on average (7% of the gap). That missed our marks, but beat predicting no change between like cases. Against 24 measured levels of transition metals placed likewise, HSE06 was 0.18 eV off on average (13% of the gap). That passed our check. Against 9 measured levels in insulators, which are less surely assigned, HSE06 gave a value for 7, and was 0.54 eV off on average (8% of the insulator's calculated gap), mostly too low. That missed our marks, but beat predicting no change between like cases. Against 36 measured valence offsets at insulators, HSE06 was 0.73 eV off on average (36% of their size), mostly too low. That missed our marks, but beat predicting no change between like cases. HSE06's isotropic hyperfine couplings were a median of 22% from 9 measured ones. That missed our marks, but beat predicting no change between like cases. For amorphous Al₂O₃ on β-Ga₂O₃(-201), the HSE06 barrier for holes from β-Ga₂O₃ into amorphous Al₂O₃, as a mean over its interfaces, is 0.77 eV (14% of the latter layer's calculated gap) under the median of 3 laboratories' measurements, which span 0.8 eV. On amorphous Al₂O₃ on β-Ga₂O₃(-201): The Al₂O₃ has partly ordered, following the crystal, with its O in five planes, so it is no true glass, though its band edges are taken as the glass's."], "members": [{"member": "at a depth of 3.3 Å (O103, which was bonded to three Ga)", "note": "In HSE06 these two charges are never the lowest together. In HSE06's charge +3 the passivant has left the vacancy's neighbours, and bonds only to O99. That charge's energies and levels are those of the open vacancy with the passivant beside it. In HSE06's charge +2 the passivant has left the vacancy's neighbours, and bonds only to O99. That charge's energies and levels are those of the open vacancy with the passivant beside it.", "HSE06": 3.09, "HISS": 3.72, "TASK": 2.34, "r²SCAN": 2.12}, {"member": "at a depth of 6.0 Å (O65, which was bonded to four Ga)", "note": "In HSE06 these two charges are never the lowest together. In HSE06's charge +3 the passivant has left the vacancy's neighbours, and bonds only to O105. That charge's energies and levels are those of the open vacancy with the passivant beside it. In HSE06's charge +2 the passivant has left the vacancy's neighbours, and bonds only to O76. That charge's energies and levels are those of the open vacancy with the passivant beside it.", "HSE06": 3.63, "HISS": 4.33, "TASK": 2.88, "r²SCAN": 2.67}], "agreement": {"margin": 0.05, "HISS against HSE06": {"on_each_member's_sign": {"agree": 2, "disagree": 0}, "on_each_pair's_order": {"agree": 1, "disagree": 0}, "mean_difference": 0.665, "mean_absolute_difference_as_percent_of_the_mean_size": 19.8, "mean_absolute_difference_in_changes_between_members_as_percent_of_their_mean_size": 13.0}, "TASK against HSE06": {"on_each_member's_sign": {"agree": 2, "disagree": 0}, "on_each_pair's_order": {"agree": 1, "disagree": 0}, "mean_difference": -0.75, "mean_absolute_difference_as_percent_of_the_mean_size": 22.3, "mean_absolute_difference_in_changes_between_members_as_percent_of_their_mean_size": 0.0}, "r²SCAN against HSE06": {"on_each_member's_sign": {"agree": 2, "disagree": 0}, "on_each_pair's_order": {"agree": 1, "disagree": 0}, "mean_difference": -0.965, "mean_absolute_difference_as_percent_of_the_mean_size": 28.7, "mean_absolute_difference_in_changes_between_members_as_percent_of_their_mean_size": 1.9}}}, {"quantity": "the level +2/+1 with the passivant, in eV over the valence edge of β-Ga₂O₃", "methods_and_checks": ["Plane-wave PAW DFT, with waves that fade out about a cutoff of 510 eV and end at 561, the one k-point (¼, ¼, ¼) and 0.01 eV of Gaussian smearing. The meta-GGA r²SCAN and the screened hybrid HSE06 each relaxed all the atoms, at a fixed lattice. The learned potential PET-MAD proposed the forms. Each defect is in its lowest held charge, and a group such as OH is whole unless a note says otherwise. A layer's band edges are calculated apart, in the same functional on a k-mesh, and lined up by the potential at its inner atoms. They are the bulk material's, and lack a thin layer's confinement, though a monolayer's are those of the lone sheet. A crystal's have r²SCAN's shift from spin–orbit coupling, which nothing else has, and a glass's lie in the tails of its bands. Against 10 measured activation energies of H₂'s reaction with dangling bonds and of the H's loss, with zero-point terms, HSE06 was 0.35 eV off on average (16% of their size). That missed our marks, but beat predicting no change between like cases. The others' mean misses were: HISS 0.36 eV (17%), r²SCAN 0.39 eV (18%). At the Si and Ge of a channel, its barriers counted from H₂ in the gas were on average 0.33 eV too low (21%), and its energies to free an H atom 0.48 eV too high (18%). Some of the measured barriers count from H₂ dissolved in the oxide, which could move that first error by 0.1 eV (6%) either way. Those are all in Si, SiGe, SiC or SiO₂, and no other material's, passivant's or step's energy was checked. r²SCAN's anharmonic X–H stretches were on average 2.6% from 12 measured ones, some of them on free surfaces. That failed our check, as it did no better between like cases than predicting no change. Against 10 measured levels of dangling bonds at Si and SiC under SiO₂, HSE06 was 0.58 eV off on average (28% of the gap). That failed our check, as it did no better between like cases than predicting no change. On Si its +1/0 levels were on average 0.31 eV too low (28%), and its 0/−1 levels 0.13 eV too high (12%). On SiC those of a C adatom over a second-layer C, which may not be the measured centre, were 2.01 eV too high (62%). Against 46 measured levels of main-group defects in bulk crystals, placed in the middle of such stacks' channels, HSE06 gave a value for 43, and was 0.13 eV off on average (7% of the gap). That missed our marks, but beat predicting no change between like cases. Against 24 measured levels of transition metals placed likewise, HSE06 was 0.18 eV off on average (13% of the gap). That passed our check. Against 9 measured levels in insulators, which are less surely assigned, HSE06 gave a value for 7, and was 0.54 eV off on average (8% of the insulator's calculated gap), mostly too low. That missed our marks, but beat predicting no change between like cases. Against 36 measured valence offsets at insulators, HSE06 was 0.73 eV off on average (36% of their size), mostly too low. That missed our marks, but beat predicting no change between like cases. HSE06's isotropic hyperfine couplings were a median of 22% from 9 measured ones. That missed our marks, but beat predicting no change between like cases. For amorphous Al₂O₃ on β-Ga₂O₃(-201), the HSE06 barrier for holes from β-Ga₂O₃ into amorphous Al₂O₃, as a mean over its interfaces, is 0.77 eV (14% of the latter layer's calculated gap) under the median of 3 laboratories' measurements, which span 0.8 eV. On amorphous Al₂O₃ on β-Ga₂O₃(-201): The Al₂O₃ has partly ordered, following the crystal, with its O in five planes, so it is no true glass, though its band edges are taken as the glass's."], "members": [{"member": "at a depth of 3.3 Å (O103, which was bonded to three Ga)", "note": "In HSE06 these two charges are never the lowest together. In HSE06's charge +3 the passivant has left the vacancy's neighbours, and bonds only to O99. That charge's energies and levels are those of the open vacancy with the passivant beside it. In HSE06's charge +2 the passivant has left the vacancy's neighbours, and bonds only to O99. That charge's energies and levels are those of the open vacancy with the passivant beside it.", "HSE06": 1.3, "HISS": 1.78, "TASK": 0.17, "r²SCAN": 0.38}, {"member": "at a depth of 6.0 Å (O65, which was bonded to four Ga)", "note": "In HSE06 these two charges are never the lowest together. In HSE06's charge +3 the passivant has left the vacancy's neighbours, and bonds only to O105. That charge's energies and levels are those of the open vacancy with the passivant beside it. In HSE06's charge +2 the passivant has left the vacancy's neighbours, and bonds only to O76. That charge's energies and levels are those of the open vacancy with the passivant beside it.", "HSE06": 1.39, "HISS": 1.91, "TASK": 0.27, "r²SCAN": 0.47}], "agreement": {"margin": 0.05, "HISS against HSE06": {"on_each_member's_sign": {"agree": 2, "disagree": 0}, "on_each_pair's_order": {"agree": 1, "disagree": 0}, "mean_difference": 0.5, "mean_absolute_difference_as_percent_of_the_mean_size": 37.2, "mean_absolute_difference_in_changes_between_members_as_percent_of_their_mean_size": 44.4}, "TASK against HSE06": {"on_each_member's_sign": {"agree": 2, "disagree": 0}, "on_each_pair's_order": {"agree": 1, "disagree": 0}, "mean_difference": -1.12, "mean_absolute_difference_as_percent_of_the_mean_size": 83.6, "mean_absolute_difference_in_changes_between_members_as_percent_of_their_mean_size": 11.1}, "r²SCAN against HSE06": {"on_each_member's_sign": {"agree": 2, "disagree": 0}, "on_each_pair's_order": {"agree": 1, "disagree": 0}, "mean_difference": -0.92, "mean_absolute_difference_as_percent_of_the_mean_size": 68.4, "mean_absolute_difference_in_changes_between_members_as_percent_of_their_mean_size": 0.0}}}]}